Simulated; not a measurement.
{"formula": "NaTlThCl6", "space_group": "P-31c", "property": "refractive index and optical absorption", "method": {"name": "r²SCAN with spin–orbit coupling, by independent particles, with the shift that would give HSE06's gap without the coupling, and without excitons, local fields or phonons", "program": "dft", "known_error": "In our tests it missed 15 measured gaps of compounds of Tl, Pb or Bi by 0.4 eV on average, mostly too low, and eight refractive indices were 4% too high."}, "notes": ["Each transition is smeared by 0.1 eV, which limits how well an onset is placed.", "In our tests on five halides of Tl or Pb, HSE06's gap with the coupling was 0.4 to 1.0 eV narrower than the measured one.", "The remaining notes are on the crystal's structure and ground state.", "Without spin–orbit coupling, the gap in r²SCAN+rVV10 of a halide of Tl or Pb is typically about 10% too narrow.", "With spin–orbit coupling a gap in r²SCAN+rVV10 is usually too narrow, so it needn't be nearer the real one than the gap without."], "structure": {"cell": {"a": 7.153, "c": 13.025}, "sites": [["Na", "2c", "1/3", "2/3", 0.25], ["Tl", "2b", 0, 0, 0], ["Th", "2d", "2/3", "1/3", 0.25], ["Cl", "12i", 0.0088, 0.3746, 0.6322]], "relaxed_in": "r²SCAN+rVV10", "starting_structure": "a calculated one from the Alexandria database"}, "values": {"refractive_index_at_long_wavelengths": 1.73, "electronic_permittivity": 2.98, "refractive_index_at_589_nm": 1.76, "refractive_index_at_589_nm_by_polarisation": {"across c": 1.76, "along c": 1.75}, "birefringence_at_long_wavelengths": 0.008, "birefringence_at_589_nm": 0.008, "abbe_number": 34, "onset_of_direct_absorption_at_1_per_μm_eV": 5.47, "onset_above_band_gap_eV": 0.39, "onset_of_direct_absorption_at_10_per_μm_eV": 5.72, "direct_absorption_at_589_nm_per_μm": 0, "efficiency_of_an_ideal_solar_cell_0.5_μm_thick_by_direct_absorption_percent": 0.0}, "ground_state": {"method": "r²SCAN+rVV10", "program": "dft", "energy_above_hull_meV_per_atom": 58, "magnetic_order": "none"}, "notes_on_the_results": {"notes": ["Every transition is moved up by 1.14 eV, which without the coupling would make the least direct gap 5.43 eV, as in HSE06. The coupling narrows r²SCAN's least direct gap by 0.14 eV, to 4.15 eV, which the shift makes 5.28 eV. It narrows r²SCAN's band gap by 0.14 eV, and the same change turns the 5.23 eV in HSE06 into 5.08 eV.", "Some polarisation reaches 1 per μm at 5.37 eV, and at 5.51 eV all of them do, a spread of 0.14 eV. By axis, it is first reached at 5.51 eV across c and 5.37 eV along c.", "Up to 12 eV, the mean ε₂, smoothed by 0.1 eV, has a peak of 4.9 at 7.9 eV.", "Without the coupling, by the same functional and shift, absorption would reach 1 per μm at 5.62 eV, which is 0.39 eV above its band gap of 5.23 eV; the spread between polarisations would be 0.18 eV; the index at 589 nm would be 1.75; the Abbe number would be 35.4; a film's efficiency would be 0.0%."]}, "run_times": {"this_property": ["r²SCAN single point, 2 runs (18 atoms): 14 s (32 k-points) and 18 s (75 k-points) on 4 vCPUs (Intel Xeon).", "r²SCAN single point with band energies (18 atoms, 32 k-points, bands at 24 k-points): 9 s on 16 vCPUs (Intel Xeon).", "r²SCAN single point with band energies (18 atoms, 32 k-points, bands at 3 k-points): 15 s on 4 vCPUs (Intel Xeon).", "HSE06 single point with band energies (18 atoms, 12 k-points, bands at 3 k-points): 29 s on 16 vCPUs (Intel Xeon).", "r²SCAN+SOC single point with band energies (18 atoms, 32 k-points, with a search for the band edges over many further k-points): 25 s on 16 vCPUs (Intel Xeon).", "r²SCAN+SOC single point with independent-particle optics (18 atoms, 48 k-points, 1,296-point k-mesh for the optics, 400 bands): 18 min on 16 vCPUs (Intel Xeon).", "r²SCAN single point with independent-particle optics (18 atoms, 48 k-points, 1,296-point k-mesh for the optics, 200 bands): 71 s on 16 vCPUs (Intel Xeon).", "r²SCAN single point with independent-particle optics (18 atoms, 48 k-points, 200 bands, k·p interpolation between the k-points): 91 s on 4 vCPUs (Intel Xeon).", "Together these used 5.7 vCPU-hours."]}}